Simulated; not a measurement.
{"title": "SiCl₄(g) → SiCl₃* + Cl*, at an atom of a step's edge and the lower terrace's nearest (bare C and bare Si) on otherwise H-covered 4H-SiC(0001) with bilayer steps", "sort": "dissociative adsorption", "process": "epitaxy on 4H-SiC from the vapour, or its doping, pretreatment or contamination", "equation": "SiCl₄(g) → SiCl₃* + Cl*", "surface": "H-covered 4H-SiC(0001) with bilayer steps: the face that ends in Si, with a strip of the top bilayer, four zigzag chains wide, that runs along ⟨11-20⟩ and repeats every eight. The slab is two atomic layers thinner between the strips. The site is at the edge that ends in atoms with one dangling bond each. At the other edge, a top atom of Si is bonded to the lower terrace, and one of C bears two H. The terraces are far narrower than an off-axis wafer's, and only one of the polytype's two sorts of bilayer is on top. Each dangling bond bears H, except at the reacting site. The site is an atom of a step's edge and the lower terrace's nearest (C and Si), which are bare. What it costs to uncover a site isn't counted. In the equation, * marks a group on the surface.", "molecules": ["silicon tetrachloride"], "series": [{"series": "dissociative adsorption, as the reaction changes (crystal: 4H-SiC; face: (0001) with bilayer steps; cover of the other sites: H; at an atom of a step's edge and the lower terrace's nearest (bare C and bare Si))", "what_changes": "the reaction", "here": "SiCl₄(g) → SiCl₃* + Cl*"}, {"series": "dissociative adsorption, as the site changes (reaction: SiCl₄(g) → SiCl₃* + Cl*; crystal: 4H-SiC; face: (0001) with bilayer steps; cover of the other sites: H)", "what_changes": "the site", "here": "at an atom of a step's edge and the lower terrace's nearest (bare C and bare Si)"}, {"series": "dissociative adsorption, as the face changes (reaction: SiCl₄(g) → SiCl₃* + Cl*; crystal: 4H-SiC; cover of the other sites: H; site: an atom of a step's edge and the lower terrace's nearest)", "what_changes": "the face", "here": "(0001) with bilayer steps, at an atom of a step's edge and the lower terrace's nearest (bare C and bare Si)"}], "method": {"slab": "The slab has 6 atomic layers, and was built at the bulk's r²SCAN+rVV10 lattice constants. Its lowest two layers are held, as is the underside's ending of H. The top's reconstruction and cover were chosen, and weren't tested against others. For this record DFT relaxed all but the 96 held atoms of the slab's 222 (Si₈₀C₈₀H₆₂), in a periodic cell of 12.30 by 21.30 Å at 90° (2.62 nm²) that is 22.5 Å high.", "dft": "Plane-wave PAW DFT in our DFT code, with a cutoff of 510 eV (around which the plane waves fade out), the single k-point (0.25, 0.25), Gaussian smearing of 0.02 eV and a dipole correction. Each gas is one molecule in a box, at the same cutoff. Structures were converged on r²SCAN+rVV10's own forces, to 0.03 eV/Å unless a doubt says otherwise, by our optimiser, in which a learned potential only chooses the next point. Each energy is then a single point with a search for lower electronic states, magnetic ones included. The values in HSE06-D3(BJ), rev-vdW-DF2 and RPBE are such single points on r²SCAN+rVV10's structures, and not those methods' own minima or saddles. RPBE has no dispersion term, so can put a state that dispersion binds, as it does a large adsorbed molecule, far too high.", "search": "Paths were searched with the potential PET-MAD (PET-MAD-S 1.6, learned from r²SCAN without spin), with D3(BJ) added. From 2 choices of reacting atoms it relaxed 95 poses with the bonds half made, tried to climb from 3 of them to saddles, and drove the bonds from 10 other starts, and found 10 paths, repeats included. The choices were of these sorts: SiCl₃ goes to the C atom and Cl to the Si atom; SiCl₃ goes to the Si atom and Cl to the C atom. DFT puts this surface lowest with opposed spins on its two bare atoms, but the potential knows no spin and searched on the closed shell's structure, so a radical's route could have been missed. 2 of the lowest paths were then tried in DFT. The record gives one that runs downhill from the gas if there is one, and otherwise the lowest, preferring those without side reactions. Each saddle has a negative curvature in DFT, and was followed down on both sides. A lower path, or another reaction altogether, may exist. Any barrier between the gas and the path's start wasn't searched for in DFT.", "zero_point_terms": "They are harmonic, from the vibrations of 15 atoms at and around the reacting bonds, with all the others held. Each is for r²SCAN+rVV10's own states, and needn't suit a method whose value is between others."}, "known_errors": ["This sort of step missed our check against measurements. Against 3 measured activation energies of hydrides' and HCl's sticking on Si(001) and Ge(001), with zero-point terms added and the lowest of our mechanisms for each, r²SCAN+rVV10 was off by 0.33 eV on average (98% of their mean size), and too low in each. On the same structures the error was 0.26 eV (77%) in HSE06-D3(BJ), 0.21 eV (62%) in rev-vdW-DF2, 0.19 eV (57%) in RPBE. An apparent activation energy of sticking is only a rough measure of the saddle's energy from the gas.", "In 94 random steps of this kind, a second search with two to four times the tries found a path more than 0.1 eV lower, or one with no barrier, in 6, where barriers averaged 1.0 eV. Six slower ones hadn't ended, and neither search can find a mechanism that wasn't among its routes.", "On our structures, mostly of non-metals, VASP's single points repeated 133 of r²SCAN+rVV10's barriers to 0.008 eV on average (1% of their mean size), and 159 reaction energies to 0.012 eV (1%). A finer k-mesh moved such values by under 0.01 eV on average (under 1%), and by 0.17 eV at most.", "Energies are electronic ones, extrapolated to no smearing, with no zero-point, thermal or entropy terms and no spin–orbit coupling. They hold for this slab and coverage, and the slab's size wasn't varied for this case."], "reacting_bonds": {"site_and_mechanism": "SiCl₃ goes to the C atom and Cl to the Si atom", "bonds_to_form": ["Si223–C30", "Cl224–Si50"], "bonds_to_break": ["Si223–Cl224"]}, "outcome": "One saddle was found on the path.", "values": [{"quantity": "barrier", "definition": "The energy of the saddle less that of the adsorbed complex. The path itself starts 0.08 eV above the latter, and no barrier between those two was calculated. In HSE06-D3(BJ) and rev-vdW-DF2, another of the path's saddles or minima gives a larger value, which is the one given.", "eV": {"r²SCAN+rVV10": 0.18, "HSE06-D3(BJ)": 0.04, "rev-vdW-DF2": 0.07, "RPBE": 0.72}, "agreement": "The slab's 3 methods with dispersion span 0.14 eV, or 78% of r²SCAN+rVV10's value.", "zero_point_term_to_add_eV": {"r²SCAN+rVV10": 0.02}}, {"quantity": "saddle's energy from the gas", "definition": "The energy of the saddle less that of the reactants apart. It's negative where the saddle lies below the gas's level.", "eV": {"r²SCAN+rVV10": -0.18, "HSE06-D3(BJ)": -0.61, "rev-vdW-DF2": -0.34, "RPBE": 0.93}, "agreement": "The slab's 3 methods with dispersion agree on the sign, and span 0.43 eV, or 239% of r²SCAN+rVV10's value. RPBE, without dispersion, has the opposite sign to r²SCAN+rVV10.", "zero_point_term_to_add_eV": {"r²SCAN+rVV10": 0.03}}, {"quantity": "reverse barrier", "definition": "The energy of the saddle less that of the path's end.", "eV": {"r²SCAN+rVV10": 2.08, "HSE06-D3(BJ)": 2.22, "rev-vdW-DF2": 1.97, "RPBE": 1.76}, "agreement": "The slab's 3 methods with dispersion span 0.25 eV, or 12% of r²SCAN+rVV10's value.", "zero_point_term_to_add_eV": {"r²SCAN+rVV10": -0.04}}, {"quantity": "largest rise", "definition": "Each method's own largest rise from one state to a later one, between the reactants and the products, among the states that it calculated. In r²SCAN+rVV10 it's from the adsorbed complex to the saddle.", "eV": {"r²SCAN+rVV10": 0.18, "HSE06-D3(BJ)": 0.04, "rev-vdW-DF2": 0.07, "RPBE": 0.93}, "agreement": "The slab's 3 methods with dispersion span 0.14 eV, or 78% of r²SCAN+rVV10's value.", "zero_point_term_to_add_eV": {"r²SCAN+rVV10": 0.02}}, {"quantity": "adsorption energy", "definition": "The energy of the adsorbed complex less that of the reactants apart. It's negative where the gas binds, before it reacts. Only places near the reacting sites were searched.", "eV": {"r²SCAN+rVV10": -0.36, "HSE06-D3(BJ)": -0.53, "rev-vdW-DF2": -0.35, "RPBE": 0.21}, "agreement": "The slab's 3 methods with dispersion agree on the sign, and span 0.18 eV, or 50% of r²SCAN+rVV10's value. RPBE, without dispersion, has the opposite sign to r²SCAN+rVV10.", "zero_point_term_to_add_eV": {"r²SCAN+rVV10": 0.01}}, {"quantity": "reaction energy", "definition": "The energy of the path's end less that of the reactants apart. It's negative where the step releases energy. The product is the minimum in which this path ends, and may not be the lowest.", "eV": {"r²SCAN+rVV10": -2.26, "HSE06-D3(BJ)": -2.82, "rev-vdW-DF2": -2.31, "RPBE": -0.83}, "agreement": "The slab's 3 methods with dispersion agree on the sign, and span 0.56 eV, or 25% of r²SCAN+rVV10's value. RPBE, without dispersion, has the same sign as r²SCAN+rVV10.", "zero_point_term_to_add_eV": {"r²SCAN+rVV10": 0.06}}], "rate_constants": {"about": "log₁₀ of rates in s⁻¹ over one saddle at one site, by harmonic transition-state theory. Each takes its method's energies, and r²SCAN+rVV10's quantum vibrations of the atoms that the zero-point terms cover, with those under 50 cm⁻¹ raised to that. The spread is that of the methods with dispersion. It isn't the whole error, since tunnelling, other paths, anharmonic motion and the other atoms' entropy are left out. None is given where a barrier is too low for the theory, or from a molecule that the method binds by under 3kT. They haven't been checked against measurements, and aren't rates of growth or etching.", "tables": [{"of": "From the gas over the saddle. It's for a free site and an ideal gas at 1 Torr, and holds while adsorbed molecules mostly desorb again. None is given where they would mostly fill the site.", "rates": [{"celsius": 1100, "log10_per_second": {"r²SCAN+rVV10": 1.7, "HSE06-D3(BJ)": 3.3, "rev-vdW-DF2": 2.3, "RPBE": -2.4}, "spread_in_decades": 1.6}, {"celsius": 1350, "log10_per_second": {"r²SCAN+rVV10": 1.7, "HSE06-D3(BJ)": 3.1, "rev-vdW-DF2": 2.2, "RPBE": -1.7}, "spread_in_decades": 1.4}, {"celsius": 1600, "log10_per_second": {"r²SCAN+rVV10": 1.8, "HSE06-D3(BJ)": 2.9, "rev-vdW-DF2": 2.2, "RPBE": -1.2}, "spread_in_decades": 1.1}]}, {"of": "Backwards from the path's end over the saddle.", "rates": [{"celsius": 1100, "log10_per_second": {"r²SCAN+rVV10": 5.9, "HSE06-D3(BJ)": 5.4, "rev-vdW-DF2": 6.3, "RPBE": 7.1}, "spread_in_decades": 0.9}, {"celsius": 1350, "log10_per_second": {"r²SCAN+rVV10": 7.1, "HSE06-D3(BJ)": 6.7, "rev-vdW-DF2": 7.4, "RPBE": 8.1}, "spread_in_decades": 0.7}, {"celsius": 1600, "log10_per_second": {"r²SCAN+rVV10": 8.0, "HSE06-D3(BJ)": 7.6, "rev-vdW-DF2": 8.3, "RPBE": 8.8}, "spread_in_decades": 0.7}]}]}, "states": {"about": "All of these are r²SCAN+rVV10's, unless a key names another method. An atom's number is its place in the cell, and a bonded neighbour is any atom within about 1.3 times the sum of the covalent radii, which at a saddle can be a mere contact. Energies count from the surface before the step, with any arriving gas far away. An imaginary wavenumber is from DFT's curvature along a direction that the optimiser's model gave, so its size is a lower limit. Stiff vibrations are the harmonic ones above 1300 cm⁻¹, of the atoms around the reacting bonds alone. Bader's charges are left out where their basins were doubtful, and on a slab with covalent bonds between like atoms, where their signs can mislead. Löwdin's are on another scale, and are too positive by the electrons that their orbitals miss, as their mean shows. Atoms' moments are Hirshfeld's. A slab's gap and edges are those of the whole thin slab at its k-points, surface states and underside included, so they aren't the material's own. Those points omit Γ, so they can overstate even the slab's gap, and serve only to compare states. Where a molecule has no bound empty level, its LUMO is a state of its box. The dipole is the whole cell's, and is positive where its positive end is on top.", "in_order": [{"state": "the surface before the step", "is": "a minimum", "stiff_vibrations_per_cm": [2176, 2184], "bonded_neighbours_Å": {"C30": "Si46 1.84, Si14 1.84, Si15 1.85", "Si50": "C82 1.88, C86 1.88, C85 1.88"}, "loewdin_charges_e": {"C30": -0.8, "Si50": 0.83, "mean of all atoms": 0.04}, "moments_muB": {"cell": 0.0, "C30": 0.57, "Si50": -0.55}, "gap_eV": {"r²SCAN+rVV10": 1.09, "HSE06-D3(BJ)": 1.58}, "band_edges_from_the_vacuum_eV": {"r²SCAN+rVV10": {"highest_filled": -5.36, "lowest_empty": -4.27}, "HSE06-D3(BJ)": {"highest_filled": -5.56, "lowest_empty": -3.98}}, "dipole_e_Å": -2.43}, {"state": "the arriving gas", "is": "a molecule of SiCl₄", "lengths_Å": {"Si223–Cl224": 2.02}, "bonded_neighbours_Å": {"Si223": "Cl224 2.02, Cl225 2.02, Cl226 2.02, Cl227 2.02", "Cl224": "Si223 2.02"}, "loewdin_charges_e": {"Si223": 1.19, "Cl224": -0.2, "mean of all atoms": 0.08}, "homo_lumo_gap_eV": {"r²SCAN+rVV10": 7.08, "HSE06-D3(BJ)": 7.89}}, {"state": "the adsorbed complex", "is": "a minimum off the path, the lowest that was found with the gas whole, which may lie at another site", "energy_eV": -0.36, "lengths_Å": {"Si223–Cl224": 2.02, "Cl225–H210": 2.85, "Cl224–Si50": 3.8}, "stiff_vibrations_per_cm": [2178, 2185], "bonded_neighbours_Å": {"Si50": "C82 1.88, C86 1.88, C85 1.88", "H210": "C31 1.10", "Si223": "Cl227 2.02, Cl226 2.02, Cl224 2.02, Cl225 2.03", "Cl224": "Si223 2.02", "Cl225": "Si223 2.03"}, "loewdin_charges_e": {"Si50": 0.83, "H210": 0.21, "Si223": 1.17, "Cl224": -0.19, "Cl225": -0.2, "mean of all atoms": 0.04}, "moments_muB": {"cell": 0.0, "C30": 0.58, "Si50": -0.54}, "gap_eV": {"r²SCAN+rVV10": 1.04, "HSE06-D3(BJ)": 1.56}, "dipole_e_Å": -2.37}, {"state": "the path's start", "is": "a minimum", "energy_eV": -0.27, "lengths_Å": {"Si223–C30": 3.97, "Cl224–Si50": 2.75, "Si223–Cl224": 2.08}, "stiff_vibrations_per_cm": [2140, 2160], "bonded_neighbours_Å": {"C30": "Si46 1.79, Si14 1.81, Si15 1.81", "Si50": "C82 1.80, C86 1.82, C85 1.83", "Si223": "Cl225 2.00, Cl227 2.01, Cl226 2.02, Cl224 2.08", "Cl224": "Si223 2.08"}, "loewdin_charges_e": {"C30": -1.1, "Si50": 1.18, "Si223": 1.18, "Cl224": -0.17, "mean of all atoms": 0.04}, "gap_eV": {"r²SCAN+rVV10": 1.11, "HSE06-D3(BJ)": 1.71}, "dipole_e_Å": -2.46}, {"state": "the saddle", "is": "a saddle", "energy_eV": -0.18, "lengths_Å": {"Si223–C30": 3.31, "Cl224–Si50": 2.37, "Si223–Cl224": 2.18}, "angles_deg": {"Cl224–Si223–C30": 75, "Si223–Cl224–Si50": 139}, "imaginary_wavenumber_per_cm": 100, "stiff_vibrations_per_cm": [2150, 2182], "bonded_neighbours_Å": {"C30": "Si46 1.82, Si14 1.83, Si15 1.83", "Si50": "C82 1.82, C86 1.83, C85 1.84, Cl224 2.37", "Si223": "Cl227 2.00, Cl225 2.01, Cl226 2.04, Cl224 2.18", "Cl224": "Si223 2.18, Si50 2.37"}, "loewdin_charges_e": {"C30": -1.08, "Si50": 1.15, "Si223": 1.13, "Cl224": -0.09, "mean of all atoms": 0.04}, "gap_eV": {"r²SCAN+rVV10": 1.59, "HSE06-D3(BJ)": 2.18}, "dipole_e_Å": -2.47}, {"state": "the path's end", "is": "a minimum", "energy_eV": -2.26, "lengths_Å": {"Si223–C30": 1.93, "Cl224–Si50": 2.06, "Si223–Cl224": 3.14}, "stiff_vibrations_per_cm": [2215, 2291], "bonded_neighbours_Å": {"C30": "Si14 1.91, Si15 1.92, Si223 1.93, Si46 2.09", "Si50": "C85 1.86, C86 1.86, C82 1.87, Cl224 2.06", "Si223": "C30 1.93, Cl226 2.05, Cl225 2.07, Cl227 2.07", "Cl224": "Si50 2.06"}, "loewdin_charges_e": {"C30": -0.96, "Si50": 1.12, "Si223": 1.11, "Cl224": -0.22, "mean of all atoms": 0.04}, "gap_eV": {"r²SCAN+rVV10": 3.37, "HSE06-D3(BJ)": 3.99}, "dipole_e_Å": -2.76}]}, "structures": {"about": "Positions in Å of the reacting groups and the atoms that hold them, with the vacuum along +z. The slab is periodic in its plane, so two bonded atoms may be printed a cell apart. The minima and saddles are r²SCAN+rVV10's.", "the path's start": "Si14 3.13 8.81 12.73; Si15 6.08 8.83 12.74; C30 4.60 9.68 12.12; Si46 4.63 9.74 10.33; Si50 3.09 12.41 9.96; C82 3.07 10.64 9.63; C85 1.54 13.32 9.63; C86 4.62 13.33 9.62; Si223 3.87 12.76 14.52; Cl224 2.95 12.89 12.67; Cl225 5.83 12.36 14.42; Cl226 3.60 14.59 15.33; Cl227 2.88 11.36 15.57", "the saddle": "Si14 3.12 8.79 12.74; Si15 6.09 8.83 12.75; C30 4.59 9.70 12.16; Si46 4.62 9.75 10.34; Si50 3.09 12.41 10.03; C82 3.07 10.64 9.63; C85 1.54 13.32 9.62; C86 4.62 13.33 9.61; Si223 4.20 12.32 14.14; Cl224 3.00 12.75 12.38; Cl225 6.17 11.96 14.30; Cl226 4.03 14.23 14.86; Cl227 3.05 11.15 15.29", "the path's end": "Si14 3.01 8.66 12.80; Si15 6.23 8.66 12.78; C30 4.61 9.64 12.46; Si46 4.62 9.79 10.38; Si50 3.07 12.47 10.15; C82 3.08 10.66 9.66; C85 1.53 13.33 9.58; C86 4.62 13.33 9.58; Si223 4.54 10.73 14.06; Cl224 3.06 12.76 12.18; Cl225 5.05 9.64 15.75; Cl226 5.84 12.30 14.17; Cl227 2.71 11.36 14.79"}, "run_times": ["relaxations with the learned potential PET-MAD and D3(BJ) (222 atoms): 46 s on 8 vCPUs (AMD EPYC).", "r²SCAN+rVV10 relaxation in our DFT code, with the learned potential PET-MAD choosing the steps, 6 runs (222 to 227 atoms): 60 to 463 s each on 16 vCPUs (AMD EPYC).", "r²SCAN+rVV10 single point in our DFT code, with a search for lower electronic states, 9 runs (222 to 227 atoms): 129 to 411 s each on 16 vCPUs (AMD EPYC, Intel Xeon).", "search for the step's paths with the learned potential PET-MAD and D3(BJ) (227 atoms): 2,026 s on 16 vCPUs (Intel Xeon).", "r²SCAN+rVV10 relaxation of a molecule in our DFT code, with the learned potential PET-MAD choosing the steps (5 atoms): 13 s on 8 vCPUs (AMD EPYC).", "r²SCAN+rVV10 single point of a molecule in our DFT code, with a search for lower electronic states (5 atoms): 20 s on 8 vCPUs (AMD EPYC).", "r²SCAN+rVV10 search for saddles and their ends in our DFT code, with the learned potential PET-MAD choosing the steps (227 atoms): 1,439 s on 16 vCPUs (AMD EPYC).", "rev-vdW-DF2 single point of a molecule in our DFT code, with a search for lower electronic states (5 atoms): 12 s on 8 vCPUs (AMD EPYC).", "RPBE single point of a molecule in our DFT code, with a search for lower electronic states (5 atoms): 16 s on 8 vCPUs (Intel Xeon).", "HSE06-D3(BJ) single point of a molecule in our DFT code, with a search for lower electronic states (5 atoms): 14 s on 8 vCPUs (AMD EPYC).", "rev-vdW-DF2 single point in our DFT code, with a search for lower electronic states (222 atoms): 191 s on 16 vCPUs (AMD EPYC).", "RPBE single point in our DFT code, with a search for lower electronic states (222 atoms): 183 s on 16 vCPUs (AMD EPYC).", "HSE06-D3(BJ) single point in our DFT code, with a search for lower electronic states (222 atoms): 29 s on one H200.", "rev-vdW-DF2 single points on 4 structures in our DFT code, with a search for lower electronic states (227 atoms): 1,303 s on 16 vCPUs (Intel Xeon).", "RPBE single points on 4 structures in our DFT code, with a search for lower electronic states (227 atoms): 344 s on 16 vCPUs (AMD EPYC).", "HSE06-D3(BJ) single points on 4 structures in our DFT code, with a search for lower electronic states (227 atoms): 107 s on one H100.", "r²SCAN+rVV10 force constants by finite differences in our DFT code, 5 runs (222 to 227 atoms): 1,605 to 10,166 s each on 16 vCPUs (AMD EPYC, Intel Xeon).", "r²SCAN+rVV10 force constants by finite differences in our DFT code (5 atoms): 76 s on 8 vCPUs (AMD EPYC)."]}